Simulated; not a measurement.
{"formula": "Ag6Zn6In", "space_group": "P6/mmm", "property": "relaxed structure and formation energy", "method": {"name": "r²SCAN", "program": "dft", "known_error": "On alloys and other crystals with few anions or none in our tests, it missed measured formation enthalpies by 0.05 eV per atom and volumes by 1.5% on average. Its competing phases and elements may have used any of our builds. Put on one zero, their energies agreed within 0.13 meV per atom in nine of ten, but about one magnetic run in fifty ended in another state."}, "notes": ["A learned potential took the relaxation's first steps, and DFT finished it. No distortion of lower symmetry was looked for, except any that an order of spins or orbitals brings, so the crystal may be unstable against one.", "The hull is built from a list of measured and predicted phases of these elements, in the same method. Most of those were relaxed by a learned potential and then loosely by DFT, which in a few left the potential's cell as it was.", "In our tests the cohesive energies of 22 transition metals missed by 0.4 eV per atom on average, and a compound carries its elements' errors in proportion.", "The states at the Fermi level are averaged over about 0.1 eV.", "A label such as Ag1 counts that element's sites, in the structure's order.", "The formation energy is relative to fcc Ag, hcp Zn and tetragonal In.", "Our list of phases has no other structure of this formula, so none was compared."], "values": {"formation_energy_eV_per_atom": -0.022, "energy_above_hull_meV_per_atom": 31, "cohesive_energy_eV_per_atom": 2.21, "band_gap_eV": 0.0, "states_at_fermi_level_per_eV_per_atom": 0.23, "unenhanced_sommerfeld_coefficient_mJ_per_K2_per_mol_of_atoms": 0.54, "density_g_per_cm3": 8.96, "volume_Å3_per_atom": 16.46, "magnetic_order": "none", "dimensions_of_bonding": 3, "is_polar": false, "nearest_neighbours_Å": {"Zn–Zn": 2.57, "Ag–Ag": 2.71, "Ag–Zn": 2.75, "Ag–In": 2.96}, "neighbours": {"Ag1": "6 Zn at 2.77 Å, 3 Ag at 2.96 Å and 3 In at 2.96 Å", "Ag2": "6 Zn at 2.78 Å and 9 Ag (3 at 2.96 and 6 at 3.26 Å)", "Ag3": "7 Ag (1 at 2.71 and 6 at 3.26 Å), 6 Zn at 2.75 Å and 1 In at 3.34 Å", "Zn": "4 Zn at 2.57 Å, 6 Ag (2 at 2.75, 2 at 2.77 and 2 at 2.78 Å) and 2 In at 3.47 Å [distorted icosahedron]", "In": "8 Ag (6 at 2.96 and 2 at 3.34 Å) and 12 Zn at 3.47 Å"}, "lowest_mixture_of_other_formulas": [{"formula": "Ag6Zn7", "space_group": "R-3m", "share_of_atoms": 0.857, "formation_energy_eV_per_atom": -0.052, "structure_is_from": "Alexandria"}, {"formula": "AgIn2", "space_group": "Fm-3m", "share_of_atoms": 0.099, "formation_energy_eV_per_atom": -0.066, "structure_is_by_analogy": true}, {"formula": "Ag3In", "space_group": "Pmmn", "share_of_atoms": 0.044, "formation_energy_eV_per_atom": -0.054, "structure_is_by_analogy": true}], "energy_above_that_mixture_meV_per_atom": 31}, "structure": {"cell": {"a": 5.131, "c": 9.386}, "sites": [["Ag", "2c", "1/3", "2/3", 0], ["Ag", "2d", "1/3", "2/3", 0.5], ["Ag", "2e", 0, 0, 0.3555], ["Zn", "6i", 0.5, 0, 0.2495], ["In", "1a", 0, 0, 0]], "relaxed_in": "r²SCAN", "before_relaxation": {"source": "a calculated one from the Alexandria database", "space_group": "P6/mmm", "cell": {"a": 5.154, "c": 9.738}, "sites": [["Ag", "2c", "1/3", "2/3", 0], ["Ag", "2d", "1/3", "2/3", 0.5], ["Ag", "2e", 0, 0, 0.3585], ["Zn", "6i", 0.5, 0, 0.2498], ["In", "1a", 0, 0, 0]]}}, "notes_on_the_results": {"notes": ["The AgIn₂ in the mixture lies 19 meV per atom below a measured form, which is in space group I4/mcm (COD 1509415).", "No lower state came from starting with parallel spins."]}, "run_times": {"relaxation_and_ground_state": ["The learned potential PET-MAD, first guess at the structure, which DFT may not use (13 atoms): 13 s on 4 vCPUs (AMD EPYC).", "r²SCAN single point, 5 runs (13 atoms): from 12 s (75 k-points, spin-polarised) to 27 s (600 k-points) on 4 vCPUs (Intel Xeon), summing to 93 s.", "r²SCAN relaxation, 2 runs (13 atoms): 16 s (256 k-points, 6 steps) and 17 s (600 k-points, 4 steps) on 16 vCPUs (Intel Xeon).", "r²SCAN single point with band energies (13 atoms, 320 k-points, bands at 108 k-points): 22 s on 16 vCPUs (Intel Xeon).", "Together these used 22 vCPU-minutes."]}}